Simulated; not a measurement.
{"formula": "Sc2NiZn", "space_group": "P4/mmm", "property": "Bader charges", "method": {"name": "r²SCAN, with Bader's analysis of the density", "program": "our DFT code", "known_error": "In our tests on over 100 crystals, our DFT code's and VASP's mean charges of an element differed by 0.01 e in the median, and by about 0.3 e at most, in perchlorates, where our DFT code's match a calculation with all the electrons."}, "notes": ["A Bader charge is not an oxidation state: in a salt it's usually smaller, and in an alloy it also counts how the atoms share the space.", "Our own script averages the atoms' charges, and gives any maximum of the density on a bond between two like atoms of a non-metal or metalloid to those atoms.", "Electrons between the atoms, as in an electride, count as an atom's unless the density has a maximum there."], "caution": "The crystal's structure or ground state is in some doubt; see the notes after the results.", "values": {"mean_charges_e": {"Sc": 1.47, "Ni": -1.61, "Zn": -1.33}, "mean_basin_volumes_Å3": {"Sc": 11.5, "Ni": 22.7, "Zn": 22.1}}, "structure": {"cell": {"a": 4.562, "c": 3.259}, "sites": [["Sc", "2e", 0, 0.5, 0.5], ["Ni", "1a", 0, 0, 0], ["Zn", "1c", 0.5, 0.5, 0]], "relaxed_in": "r²SCAN", "starting_structure": "a calculated one from the Alexandria database"}, "ground_state": {"method": "r²SCAN", "program": "our DFT code", "energy_above_hull_meV_per_atom": 30, "magnetic_order": "none"}, "notes_on_the_results": {"notes": ["The remaining notes are on the crystal's structure and ground state.", "The crystal lies 30 meV per atom above another structure of this formula, one from Alexandria in space group P4/mmm too but with its atoms arranged differently."]}, "run_times": {"this_property": ["Our DFT code, r²SCAN single point with Bader charges (4 atoms, 3,146 k-points): 19 s on 4 vCPUs (Intel Xeon)."]}}